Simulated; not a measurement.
{"formula": "K2HfSe3", "space_group": "C2/m", "property": "spin–orbit splittings at the band edges", "method": {"name": "r²SCAN with spin–orbit coupling", "program": "dft", "known_error": "In our tests on 11 semiconductors with no atom heavier than tellurium, r²SCAN's split-off energies were typically 5% under the measured ones (in Carrier and Wei, arXiv:cond-mat/0403409), while its gaps are usually too narrow, and its spin splittings have had only one test against measurement (Sakano et al., arXiv:1205.3005)."}, "notes": ["The bands, and so the gap, were made self-consistent with spin–orbit coupling, with no atom moved.", "The crystal has an inversion, which with time reversal keeps every level twofold, so no band's spins are split.", "Coordinates of k are in the reciprocal axes of the conventional cell.", "The remaining notes are on the crystal's structure and ground state.", "The gap in r²SCAN+rVV10 is typically 20 to 30% too narrow, by our tests.", "With spin–orbit coupling a gap in r²SCAN+rVV10 is usually too narrow, so it needn't be nearer the real one than the gap without."], "structure": {"cell": {"a": 7.161, "b": 12.413, "c": 7.892, "beta": 107.98}, "sites": [["K", "2a", 0, 0, 0], ["K", "2d", 0, 0.5, 0.5], ["K", "4g", 0, 0.3489, 0], ["Hf", "4h", 0, 0.1687, 0.5], ["Se", "4i", 0.1889, 0, 0.699], ["Se", "8j", 0.2402, 0.1901, 0.2952]], "relaxed_in": "r²SCAN+rVV10", "starting_structure": "a calculated one, made by putting other elements into a structure from the Materials Project or the Crystallography Open Database and relaxing it with the learned potential PET-OMat"}, "values": {"r²SCAN_gap_without_the_coupling_eV": 2.36, "r²SCAN_gap_with_the_coupling_eV": 2.23, "valence_top_at": "Γ", "conduction_bottom_at": "near k = (0, 0.92, 0)", "valence_split_off_energy_eV": 0.44, "valence_spin_splitting_meV": 0, "valence_spin_splitting_coefficient_α_eV_Å": 0, "conduction_spin_splitting_meV": 0, "conduction_spin_splitting_coefficient_α_eV_Å": 0}, "ground_state": {"method": "r²SCAN+rVV10", "program": "dft", "energy_above_hull_meV_per_atom": 0, "magnetic_order": "none"}, "notes_on_the_results": {"notes": ["Without the coupling, the valence edge at Γ has three levels within 182 meV. With it, the second pair of levels there lies 108 meV lower than the first, and the third 513 meV lower. That fits one threefold level which the crystal field has split, with a split-off energy of 439 meV, though the levels' orbitals weren't examined.", "Without the coupling, the conduction edge isn't a threefold level that lies clear of the other bands, so it gets no split-off energy."]}, "run_times": {"this_property": ["r²SCAN single point, 2 runs (12 atoms): 15 s (30 k-points) and 22 s (120 k-points) on 4 vCPUs (Intel Xeon).", "r²SCAN single point with band energies (12 atoms, 30 k-points, bands at 76 k-points): 10 s on 16 vCPUs (Intel Xeon).", "r²SCAN single point with band energies, 2 runs (12 atoms, 30 k-points): 7 s (bands at 10 k-points) and 15 s (bands at 27 k-points) on 4 vCPUs (Intel Xeon 6975P-C).", "r²SCAN+SOC single point with band energies (12 atoms, 30 k-points, with a search for the band edges over many further k-points): 15 s on 16 vCPUs (AMD EPYC).", "Together these used 11 vCPU-minutes."]}}